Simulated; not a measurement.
{"formula": "Sr3Fe2ScO9", "space_group": "P-3m1", "property": "optical response and colour of a metal", "method": {"name": "r²SCAN+U (U = 2.5 eV on Fe)", "program": "dft", "known_error": "In our tests on 21 metals, its reflectance near 633 nm missed the measured one by 4 percentage points in the median, but by 19 to 28 in copper, TiN and AuAl₂, and in an earlier test by 38 in VN."}, "notes": ["The spectrum is that of independent particles, without local fields or spin–orbit coupling. The free electrons' damping isn't calculated, but taken as 0.1 eV. The transitions between bands are smeared by 0.1 eV, and their lifetimes, which would smooth peaks and dips, are left out.", "A reflectance is a flat surface's at normal incidence, and the colour is that of its mirror reflection in daylight. They and ε are means over polarisations. The film is free-standing and has that mean ε, and the sunlight is AM1.5G. The sphere is far smaller than the wavelength, and a value for a range is a mean over photon energy. The dip is the lowest clear local minimum from 390 to 750 nm, and its place is only rough.", "These are the figures of the magnetic order that is given, and can change much with that order. The plasma energy and colour can be far off if the moments are false.", "The lowest plasmon is taken as the first energy at which ε₁ rises through zero with an ε₂ under 2, or under 5 if that zero is sharp.", "The remaining notes are on the crystal's structure and ground state.", "r²SCAN+U can choose the wrong magnetic order, or give one to a crystal that really has none."], "caution": "The crystal's structure or ground state is in some doubt; see the notes after the results.", "values": {"unscreened_plasma_energy_of_free_electrons_eV": 2.23, "polarisation_of_plasmon_and_onset": "none, as they are those of the mean ε", "lowest_plasmon_eV": null, "interband_onset_eV": null, "reflectance_percent": {"450 nm": 25, "550 nm": 18, "633 nm": 20, "650 nm": 20}, "permittivity_at_633_nm": {"ε1": 3.8, "ε2": 3.8}, "dip_in_reflectance": {"wavelength_nm": 550, "reflectance_percent": 18}, "interband_ε2": {"0.5 eV": 14, "0.75 eV": 4.0, "1 eV": 5.2, "1.25 eV": 4.2, "1.5 eV": 3.4, "2 eV": 3.7, "3 eV": 6.4, "5 eV": 1.1}, "colour_CIELAB": {"L*": 51, "a*": 6, "b*": -10, "C*": 12}, "sunlight_absorbed_by_an_opaque_piece_percent": 73, "daylight_through_a_10_nm_film_percent": 68, "width_of_hyperbolic_range_eV": 0.0, "absorption_of_a_small_sphere_in_water_um2_per_um3": {"400 to 700 nm": 13, "700 to 1350 nm": 12}, "mean_interband_ε2_from_800_to_2500_nm": 5.2}, "structure": {"cell": {"a": 5.511, "c": 6.757}, "sites": [["Sr", "1a", 0, 0, 0], ["Sr", "2d", "1/3", "2/3", 0.3266], ["Fe", "2d", "1/3", "2/3", 0.8346], ["Sc", "1b", 0, 0, 0.5], ["O", "3e", 0.5, 0, 0], ["O", "6i", 0.1734, 0.8266, 0.678]], "relaxed_in": "r²SCAN+U (U = 2.5 eV on Fe)", "starting_structure": "a calculated one from the Alexandria database"}, "ground_state": {"method": "r²SCAN+U", "program": "dft", "energy_above_hull_meV_per_atom": 25, "magnetic_order": "ferromagnetic"}, "notes_on_the_results": {"notes": ["The mean ε₁ first rises through zero at 0.94 eV, but with an ε₂ of 5.4 that is too damped to count as a plasmon. The mean ε has no plasmon up to 24 eV. By axis, the lowest plasmons are: none under 8 eV (a zero at 0.91 eV is too damped) across c and 4.18 eV (a zero at 0.97 eV is too damped) along c.", "Up to 8 eV, the mean ε₂ of the transitions between bands has local peaks of 6.6 at 3.3 eV, 3.7 at 6.1 eV and 3.5 at 6.9 eV. It is already over 1 at 0.3 eV, the lowest energy that is looked at, so no onset is given.", "At 633 nm, depending on the polarisation, it reflects 18% across c and 23% along c, a contrast of 6 points by the unrounded values.", "Between 0.5 and 5 eV, a small sphere of it in water absorbs with its most prominent peak at 4.00 eV, where its cross-section for each volume is 73 μm² per μm³ and ε is −0.80 + 3.1i for the polarisation that absorbs most. The sphere's plasmon needs ε₁ near −3.5 and a small ε₂.", "From 3.73 eV to 3.81 eV, ε₁ is negative for one polarisation and positive for another, and that is the widest of several such stretches. But to count as hyperbolic it has to be larger in size than ε₂ in both, and no such range is 0.05 eV wide. Within that stretch it comes nearest at 3.76 eV, where ε is 0.27 + 5.3i across c and −0.32 + 5.5i along c.", "The remaining notes are on the crystal's structure and ground state.", "The Fe ions lie on a symmetry axis and, by a rough count from the net moment, may have their d level partly filled, and no run started from a Jahn–Teller distortion that alternates from ion to ion. So r²SCAN+U could have missed a gap that needs such a distortion, or an order of the orbitals or charges.", "The crystal comes out as a metal with its U, which suits insulators: a U favours moments, and an order of charges or orbitals that would open a gap can be missed."]}, "run_times": {"this_property": ["r²SCAN+U single point with independent-particle optics (15 atoms, 1,152 k-points, 156 bands, k·p interpolation between the k-points, spin-polarised): 2.0 min on 16 vCPUs (AMD EPYC)."]}}